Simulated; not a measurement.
{"material": "amorphous SiO₂/largely crystalline HfO₂ with an oxide layer of 75% Sr and 25% Zr", "family": "dipole layers between amorphous silica and largely crystalline hafnia", "design": {"dopant": "Sr", "codopant": "Zr", "share": 25}, "added_cations_1e14_per_cm2": {"Sr": 5.44, "Zr": 1.81}, "method": "Learned potentials made this structure. NEP89 quenched the two films, and PET-MAD relaxed them, and then, with every mass set to 25 u, melted the middle of the stack at 5000 K, held it at 3200 K for 4.5 ps, cooled it to 1400 K in 9 ps and then to 100 K, and relaxed it. r²SCAN at 500 eV (PAW, Γ point, dipole correction) then relaxed it for up to 12 steps, towards 0.12 eV/Å. Atoms tagged 0 stayed where the potentials put them, and those tagged 2 moved as one body. The undoped stacks' and crystalline oxides' values were calculated beforehand in the DFT code, with the same PAW files. A threshold shift is the vacuum step of a blank, which is the same stack with a layer of HfO₂, less this stack's.", "check_against_measurements": "This method missed its check: for six elements, differences between mean shifts were 0.32 V off, where 0.25 was allowed and predicting no change gives 0.44. That supports a large change's direction, and not its size. The other quantities are unchecked. Measured with Sr alone, in other stacks: the most negative of five caps of unknown dose (Kirsch et al., Applied Physics Letters, 2008), whose shifts were 0.25 to 0.6 V in size (Sivasubramani et al., VLSI Symposium 2007). No measured shift was compared for Zr.", "limits": "There is no silicon channel, gate metal or fixed charge, and the layer was put at the interface by hand. The potentials have no explicit long-range electrostatics. PET-MAD's energies favour large dipoles more than r²SCAN's do, so it probably exaggerates differences between layers. The slab's free faces can set its gap. The melt's height is fixed by an assumed volume for each oxide, which the added thickness mostly repeats.", "note": "This is one small glass. Its step scatters from glass to glass by 0.6 to 1.2 V, depending on the layer, so only the mean of many is a prediction. A state's shares are as the DFT code divides it among the atoms, and another division would give other shares.", "zero_of_the_shifts": "The blank only adds HfO₂ to HfO₂, which should shift nothing, yet its vacuum step lies 0.26 ± 0.05 V from that of the stack with no layer, for an unknown cause. So the zero of these shifts is unsure by about that much, and those from the blank were mostly more negative than the measured ones.", "threshold_shift_of_all_cells_V": {"mean": -1.057, "standard_error": 0.075, "cells": 128, "mean_from_the_stack_with_no_layer": -0.793}, "r2SCAN": {"vacuum_step_hafnia_less_silica_eV": -0.292, "slab_gap_eV": 4.405, "highest_filled_state_shares": {"Si": 0.02, "O": 0.95, "Hf": 0.01, "Sr": 0.01, "Zr": 0.0}, "lowest_empty_state_shares": {"Si": 0.0, "O": 0.39, "Hf": 0.61, "Sr": 0.0, "Zr": 0.0}, "threshold_shift_V": -2.013, "largest_force_left_eV_per_angstrom": 1.253, "dopants": {"Sr": {"effective_coordination_number": 5.19, "oxygen_bond_angstrom": 2.537, "share_of_its_oxygens_on_Si": 0.7, "share_of_its_oxygens_on_Hf": 0.48}, "Zr": {"effective_coordination_number": 4.17, "oxygen_bond_angstrom": 2.027, "share_of_its_oxygens_on_Si": 0.33, "share_of_its_oxygens_on_Hf": 0.56}}, "Si_O_Si_bridges": 40, "oxygens_on_one_Si": 16, "O_O_bonds": 0}, "structure_from_the_learned_potentials": {"cell_angstrom": [10.5, 10.5, 29.0], "elements": "Si O Si Si Si O O Si O O Si O O O O O Si O Si O O O O Si O Si Si O O O O Si O O O Si Si Si O O O Si Si Si Si O Si O O O O O O Si O O Si O O O O O O O O O Si O O Si O O Hf Hf O O O O Hf O Hf O O O O O O O Hf O O O O Hf Hf O O O Hf Hf O O Hf Hf O O O Hf O O O O O O O Hf Hf O Hf O O O O O O O O Hf O Hf O Hf Hf O O Hf O Hf O Hf O Hf Hf O O Sr O O O Sr O Sr O O O Sr Zr Sr O O Zr Sr", "tags": "000101000001100001110101011000110100001110110110101011000011010011101011212221211122111211212222122122212211221122212211112211121211211221221111111111111111111111", "positions_angstrom": [[4.517, 4.554, 6.142], [3.075, 4.313, 6.836], [4.161, 9.939, 6.159], [5.883, 6.055, 13.578], [8.043, 7.101, 6.225], [1.168, 3.234, 14.19], [4.951, 3.144, 5.486], [3.866, 0.668, 8.64], [1.1, 3.578, 8.502], [8.564, 9.489, 8.591], [5.426, 1.963, 6.503], [9.34, 10.481, 11.155], [7.498, 4.457, 10.522], [9.339, 2.092, 8.23], [1.422, 2.11, 6.395], [8.844, 5.83, 5.628], [1.598, 0.598, 6.976], [4.954, 10.155, 12.454], [0.991, 1.699, 14.594], [6.848, 9.936, 10.514], [9.036, 8.365, 6.287], [2.799, 8.034, 12.725], [6.899, 2.22, 7.068], [7.328, 3.319, 13.433], [2.257, 0.732, 8.454], [4.83, 6.99, 10.794], [8.389, 9.533, 10.204], [7.51, 6.721, 7.722], [4.508, 1.939, 7.857], [8.569, 0.456, 6.334], [1.771, 5.554, 12.97], [9.92, 7.427, 11.608], [5.689, 4.797, 7.249], [0.511, 8.03, 16.346], [2.621, 10.382, 5.94], [6.006, 6.187, 8.021], [9.541, 4.578, 6.344], [8.461, 1.982, 6.849], [4.671, 8.518, 10.339], [5.56, 6.131, 9.579], [8.789, 8.012, 10.616], [9.264, 9.726, 7.123], [2.23, 6.754, 11.985], [1.86, 7.085, 16.54], [1.624, 3.633, 6.949], [0.325, 0.606, 13.466], [9.532, 10.222, 12.787], [5.227, 0.574, 5.688], [5.729, 6.862, 12.124], [0.638, 4.596, 6.085], [0.123, 1.676, 15.979], [5.017, 7.252, 7.3], [0.911, 7.161, 11.047], [5.282, 9.897, 10.907], [9.304, 4.631, 7.978], [4.519, 5.859, 5.151], [5.155, 7.275, 5.674], [0.322, 10.137, 7.168], [6.853, 6.733, 14.622], [4.466, 0.643, 10.141], [6.736, 7.377, 5.29], [2.285, 1.922, 17.894], [4.384, 8.617, 5.253], [4.37, 9.854, 7.799], [9.344, 5.945, 12.03], [9.986, 3.751, 10.436], [8.834, 4.489, 11.333], [8.979, 3.137, 5.827], [4.94, 5.279, 17.902], [10.008, 3.449, 8.862], [2.505, 1.004, 14.826], [8.787, 3.607, 12.739], [3.589, 2.751, 22.329], [3.511, 8.854, 18.432], [8.832, 1.34, 21.843], [3.591, 1.378, 23.803], [1.841, 3.869, 22.026], [8.272, 10.434, 13.673], [0.09, 2.754, 22.324], [7.06, 2.448, 20.254], [5.353, 1.357, 19.724], [3.512, 3.532, 16.116], [5.337, 1.34, 21.843], [3.586, 6.638, 23.774], [1.788, 5.762, 15.678], [10.297, 4.984, 19.934], [7.256, 9.406, 16.598], [1.844, 9.125, 22.015], [5.293, 6.364, 19.612], [0.136, 7.624, 20.135], [7.089, 4.199, 23.847], [9.674, 4.508, 16.807], [3.586, 4.196, 23.849], [0.092, 8.008, 22.295], [5.337, 5.347, 23.412], [8.838, 3.866, 22.032], [3.434, 6.172, 10.964], [3.595, 9.434, 23.833], [8.842, 0.084, 23.42], [0.031, 8.538, 18.321], [5.337, 3.866, 22.037], [0.091, 4.199, 23.842], [7.092, 8.005, 22.299], [3.608, 3.88, 18.326], [0.088, 6.638, 23.767], [5.335, 6.594, 21.821], [3.56, 2.531, 20.154], [8.71, 6.187, 19.816], [5.346, 9.123, 22.018], [1.841, 6.598, 21.816], [4.27, 10.228, 17.19], [6.489, 2.176, 12.608], [7.086, 1.38, 23.804], [0.093, 9.436, 23.833], [0.091, 1.38, 23.794], [8.645, 1.255, 19.658], [3.593, 8.006, 22.296], [7.086, 6.639, 23.775], [2.922, 4.488, 14.343], [3.67, 7.769, 20.163], [7.063, 5.22, 19.461], [9.229, 9.983, 18.735], [8.833, 6.595, 21.817], [7.096, 9.435, 23.838], [5.419, 7.944, 18.222], [3.818, 3.147, 13.007], [3.832, 10.471, 19.765], [1.841, 5.347, 23.405], [1.857, 7.099, 18.213], [7.086, 2.752, 22.33], [1.597, 9.799, 18.704], [7.294, 8.852, 18.409], [8.839, 5.346, 23.408], [0.147, 1.959, 19.854], [7.112, 7.698, 20.231], [5.344, 0.084, 23.422], [1.845, 1.342, 21.841], [1.598, 5.862, 19.84], [8.841, 9.124, 22.016], [1.844, 0.084, 23.419], [6.855, 0.069, 19.387], [2.055, 1.06, 19.687], [3.81, 1.478, 16.457], [5.336, 1.166, 15.152], [6.388, 4.598, 13.061], [5.328, 3.861, 10.868], [7.571, 3.164, 14.986], [5.087, 2.358, 17.97], [10.084, 8.589, 12.817], [7.073, 4.239, 17.139], [8.703, 2.293, 17.997], [8.149, 0.922, 15.791], [8.796, 7.377, 18.172], [1.664, 4.392, 18.345], [3.125, 8.071, 16.321], [5.455, 8.555, 15.41], [4.784, 1.456, 13.34], [1.675, 9.125, 14.333], [3.537, 5.178, 19.977], [4.4, 5.829, 14.19], [0.106, 3.106, 17.636], [10.036, 5.15, 14.496]]}, "structure_after_r2SCAN": {"cell_angstrom": [10.5, 10.5, 29.0], "elements": "Si O Si Si Si O O Si O O Si O O O O O Si O Si O O O O Si O Si Si O O O O Si O O O Si Si Si O O O Si Si Si Si O Si O O O O O O Si O O Si O O O O O O O O O Si O O Si O O Hf Hf O O O O Hf O Hf O O O O O O O Hf O O O O Hf Hf O O O Hf Hf O O Hf Hf O O O Hf O O O O O O O Hf Hf O Hf O O O O O O O O Hf O Hf O Hf Hf O O Hf O Hf O Hf O Hf Hf O O Sr O O O Sr O Sr O O O Sr Zr Sr O O Zr Sr", "tags": "000101000001100001110101011000110100001110110110101011000011010011101011212221211122111211212222122122212211221122212211112211121211211221221111111111111111111111", "positions_angstrom": [[4.517, 4.554, 6.142], [3.075, 4.313, 6.836], [4.161, 9.939, 6.159], [5.503, 5.458, 13.431], [8.043, 7.101, 6.225], [0.73, 2.589, 14.12], [4.951, 3.144, 5.486], [3.866, 0.668, 8.64], [1.1, 3.578, 8.502], [8.564, 9.489, 8.591], [5.426, 1.963, 6.503], [8.942, 10.183, 11.198], [7.493, 4.244, 10.272], [9.339, 2.092, 8.23], [1.422, 2.11, 6.395], [8.844, 5.83, 5.628], [1.598, 0.598, 6.976], [4.813, 9.748, 12.349], [0.406, 1.148, 14.698], [6.585, 9.472, 10.241], [9.036, 8.365, 6.287], [2.574, 7.356, 12.919], [6.899, 2.22, 7.068], [7.016, 2.845, 12.992], [2.257, 0.732, 8.454], [4.553, 6.704, 10.757], [8.183, 9.244, 10.117], [7.51, 6.721, 7.722], [4.508, 1.939, 7.857], [8.569, 0.456, 6.334], [1.538, 4.846, 12.704], [9.639, 7.116, 11.558], [5.689, 4.797, 7.249], [-0.082, 7.152, 16.046], [2.621, 10.382, 5.94], [6.006, 6.187, 8.021], [9.541, 4.578, 6.344], [8.461, 1.982, 6.849], [4.307, 8.238, 10.314], [5.464, 6.014, 9.545], [8.65, 7.726, 10.448], [9.264, 9.726, 7.123], [1.996, 6.208, 11.972], [1.368, 6.364, 16.294], [1.624, 3.633, 6.949], [-0.392, 0.108, 13.63], [8.928, 9.808, 12.795], [5.227, 0.574, 5.688], [5.352, 6.546, 12.152], [0.638, 4.596, 6.085], [-0.528, 1.249, 15.984], [5.017, 7.252, 7.3], [0.675, 6.852, 11.149], [5.06, 9.582, 10.784], [9.304, 4.631, 7.978], [4.519, 5.859, 5.151], [5.155, 7.275, 5.674], [0.322, 10.137, 7.168], [6.424, 6.0, 14.588], [4.4, 0.484, 10.134], [6.736, 7.377, 5.29], [1.822, 1.1, 17.751], [4.384, 8.617, 5.253], [4.37, 9.854, 7.799], [9.058, 5.666, 12.023], [9.964, 3.63, 10.447], [8.7, 4.232, 11.271], [8.979, 3.137, 5.827], [4.228, 4.471, 17.707], [10.008, 3.449, 8.862], [1.767, 0.279, 15.001], [8.549, 3.3, 12.647], [2.922, 1.762, 22.106], [2.905, 8.052, 18.271], [8.165, 0.352, 21.621], [2.924, 0.39, 23.58], [1.174, 2.88, 21.804], [7.532, 9.943, 13.484], [-0.577, 1.766, 22.101], [6.358, 1.498, 20.06], [4.685, 0.4, 19.482], [3.072, 2.712, 15.931], [4.67, 0.352, 21.62], [2.92, 5.65, 23.551], [1.414, 5.036, 15.44], [9.656, 4.082, 19.602], [6.708, 8.589, 16.347], [1.177, 8.137, 21.792], [4.648, 5.487, 19.397], [-0.495, 6.727, 19.869], [6.422, 3.211, 23.625], [8.833, 3.889, 16.676], [2.919, 3.208, 23.626], [-0.575, 7.02, 22.072], [4.67, 4.358, 23.19], [8.171, 2.877, 21.809], [3.178, 5.838, 10.806], [2.928, 8.446, 23.61], [8.175, -0.904, 23.198], [-0.597, 7.681, 18.076], [4.67, 2.878, 21.814], [-0.576, 3.211, 23.619], [6.425, 7.017, 22.076], [2.968, 2.996, 18.183], [-0.579, 5.65, 23.544], [4.668, 5.605, 21.598], [2.934, 1.618, 19.965], [8.036, 5.321, 19.539], [4.679, 8.135, 21.795], [1.174, 5.61, 21.594], [3.818, 9.501, 17.226], [6.408, 1.793, 11.925], [6.419, 0.392, 23.582], [-0.574, 8.448, 23.61], [-0.576, 0.391, 23.571], [7.981, 0.38, 19.45], [2.926, 7.018, 22.074], [6.419, 5.651, 23.553], [2.549, 3.691, 14.16], [2.939, 6.798, 19.929], [6.426, 4.344, 19.136], [8.62, 9.154, 18.46], [8.166, 5.607, 21.595], [6.429, 8.447, 23.616], [4.773, 7.098, 18.074], [3.653, 2.27, 13.076], [3.105, 9.543, 19.697], [1.174, 4.358, 23.183], [1.286, 6.318, 17.948], [6.42, 1.764, 22.107], [0.937, 8.978, 18.42], [6.645, 7.985, 18.136], [8.172, 4.358, 23.185], [-0.526, 1.124, 19.708], [6.488, 6.777, 19.995], [4.677, -0.904, 23.199], [1.178, 0.354, 21.619], [1.037, 5.056, 19.572], [8.174, 8.135, 21.793], [1.178, -0.904, 23.196], [6.234, -0.842, 19.173], [1.382, 0.198, 19.452], [3.331, 0.684, 16.276], [4.91, 0.216, 15.12], [6.11, 4.167, 12.654], [5.36, 3.41, 10.389], [6.73, 2.303, 14.49], [4.544, 1.584, 17.819], [9.578, 8.219, 12.796], [6.278, 3.507, 16.764], [7.978, 1.538, 17.881], [7.569, 0.215, 15.773], [8.168, 6.555, 17.934], [1.061, 3.631, 18.046], [2.534, 7.472, 16.114], [4.915, 8.004, 15.014], [5.039, 0.964, 13.323], [1.144, 8.591, 14.224], [2.884, 4.258, 19.811], [4.06, 5.013, 13.969], [-0.723, 2.594, 17.693], [9.615, 4.723, 14.54]]}, "run_times": ["melt and quench of 2 cells with the learned potential PET-MAD, 64 runs (162 atoms): 3,407 to 6,170 s each on 4 vCPUs (AMD EPYC).", "r²SCAN relaxation, 128 runs (162 atoms): 111 to 1,262 s each on 16 vCPUs (AMD EPYC, Intel Xeon).", "HSE06 single point, 4 runs (162 atoms): 439 to 702 s each on 16 vCPUs (AMD EPYC)."]}